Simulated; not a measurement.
{"title": "Further dissociation, on bare TiN(100): first Si₂Cl₆ dissociates at its bond to SiCl₃; and in this step the fragment gives Cl to the face", "sort": "further dissociation", "process": "Steps of this sort occur in chemical vapour and atomic layer deposition. These molecules and this surface are one of many combinations that were calculated for comparison, and need not be a working process.", "equation": "SiCl₃* → SiCl₂* + Cl*", "notation": "A star marks what is bound to the surface. SiCl₃ is trichlorosilyl.", "surface": "bare TiN(100), carrying the product of Si₂Cl₆ → SiCl₃* + SiCl₃*. Its Si atom is bonded to no atom of the face's own", "molecules": ["Si₂Cl₆, hexachlorodisilane (HCDS)"], "series": [{"series": "on several surfaces: first Si₂Cl₆ dissociates at its bond to SiCl₃; and in this step the fragment gives Cl to the face", "what_changes": "the surface", "here": "bare TiN(100)"}], "method": {"slab": "The slab was cut from the bulk crystal, with 4 atomic layers. The lowest 2 are held at the bulk's places. The cell has r²SCAN+rVV10's own lattice constants. For this record DFT relaxed all but the 52 held atoms of the slab's 112 (Ti₅₂Si₂N₅₂Cl₆), in a periodic cell of 10.77 by 10.77 Å at 90° (1.16 nm²) that is 22.5 Å high.", "dft": "Plane-wave PAW DFT in our DFT code, with a cutoff of 510 eV (around which the plane waves fade out), a 3×3 mesh of k-points centred on Γ, Gaussian smearing of 0.2 eV and a dipole correction. Structures were converged on r²SCAN+rVV10's own forces, to 0.03 eV/Å unless a doubt says otherwise, by our optimiser, in which a learned potential only chooses the next point. Each energy is then a single point with a search for lower electronic states, magnetic ones included. The values in rev-vdW-DF2 and RPBE are such single points on r²SCAN+rVV10's structures, and not those methods' own minima or saddles. RPBE has no dispersion term, so can put a state that dispersion binds, as it does a large adsorbed molecule, far too high.", "search": "Paths were searched with the potential PET-MAD (PET-MAD-S 1.6, learned from r²SCAN without spin), with D3(BJ) added. From 9 choices of reacting atoms it relaxed 208 poses with the bonds half made, tried to climb from 26 of them to saddles, and drove the bonds from 20 other starts, and found 21 paths, repeats included. The choices were of these sorts: towards a Ti atom bonded to one Cl and five N; towards a Ti atom bonded to five N. A second learned potential made 140 further searches for saddles. The path that is given began as the second potential's proposal. 8 of the lowest paths were then tried in DFT. The record gives one that runs downhill from the gas if there is one, and otherwise the lowest, preferring those without side reactions. Each saddle has a negative curvature in DFT, and was followed down on both sides. A lower path, or another reaction altogether, may exist.", "zero_point_terms": "They are harmonic, from the vibrations of 12 atoms at and around the reacting bonds, with all the others held. Each is for r²SCAN+rVV10's own states, and needn't suit a method whose value is between others. ", "warnings": "The optimiser's points go through the program's interface for dynamics, which can warn of a trajectory's energy whenever the search jumps to an unrelated structure. A real change of electronic state at a given structure shows against its single point, and is then listed as a doubt."}, "known_errors": ["This sort of step hasn't been checked against measurements. Where 17 of our saddles' energies from the gas were set against experiments, mostly for small molecules on silicon and metals, r²SCAN+rVV10 was off by 0.38 eV on average (70% of their mean size), and too low in 16. On the same structures the error was 0.30 eV (55%) in rev-vdW-DF2, 0.28 eV (51%) in RPBE.", "In 97 random steps of this kind, searched with one potential, a second search with twice the tries found a path more than 0.1 eV lower, or one with no barrier, in 16, where barriers averaged 0.9 eV. Three slower ones hadn't ended, and neither search can find a mechanism that wasn't among its routes.", "On our structures, mostly of non-metals, VASP's single points repeated 133 of r²SCAN+rVV10's barriers to 0.008 eV on average (1% of their mean size), and 159 reaction energies to 0.012 eV (1%). A finer k-mesh moved such values by under 0.01 eV on average (under 1%), and by 0.17 eV at most.", "Reactions weren't tested so.", "Energies are electronic ones, extrapolated to no smearing, with no zero-point, thermal or entropy terms and no spin–orbit coupling. They hold for this slab and coverage, and the slab's size wasn't varied for this case."], "doubts": ["Some of these results are doubtful; see the notes after them."], "reacting_bonds": {"site_and_mechanism": "towards a Ti atom bonded to five N (as the search began, since a pair that it drew together doesn't meet on the path)", "bonds_to_break": ["Si105–Cl110"], "pairs_that_the_search_drew_together": ["Cl110–Ti83"]}, "outcome": "One saddle was found on the path.", "values": [{"quantity": "barrier", "definition": "The energy of the saddle less that of the surface before the step.", "eV": {"r²SCAN+rVV10": 0.78, "rev-vdW-DF2": 0.68, "RPBE": 0.78}, "agreement": "The slab's 2 methods with dispersion span 0.10 eV, or 13% of r²SCAN+rVV10's value.", "zero_point_term_to_add_eV": {"r²SCAN+rVV10": -0.03}}, {"quantity": "reverse barrier", "definition": "The energy of the saddle less that of the path's end.", "eV": {"r²SCAN+rVV10": 0.8, "rev-vdW-DF2": 0.6, "RPBE": 0.35}, "agreement": "The slab's 2 methods with dispersion span 0.20 eV, or 25% of r²SCAN+rVV10's value.", "zero_point_term_to_add_eV": {"r²SCAN+rVV10": -0.03}}, {"quantity": "reaction energy", "definition": "The energy of the path's end less that of the surface before the step. It's negative where the step releases energy. The product is the minimum in which this path ends, and may not be the lowest.", "eV": {"r²SCAN+rVV10": -0.02, "rev-vdW-DF2": 0.08, "RPBE": 0.44}, "agreement": "The slab's 2 methods with dispersion lie on both sides of zero, and span 0.10 eV.", "zero_point_term_to_add_eV": {"r²SCAN+rVV10": 0.01}}], "rate_constants": {"about": "log₁₀ of rates in s⁻¹ over one saddle at one site, by harmonic transition-state theory. Each takes its method's energies, and r²SCAN+rVV10's quantum vibrations of the atoms that the zero-point terms cover, with those under 50 cm⁻¹ raised to that. The spread is that of the methods with dispersion. It isn't the whole error, since tunnelling, other paths, anharmonic motion and the other atoms' entropy are left out. None is given where a barrier is too low for the theory, or from a molecule that the method binds by under 3kT. They haven't been checked against measurements, and aren't rates of growth or etching.", "tables": [{"of": "From the surface before the step over the saddle.", "rates": [{"celsius": 100, "log10_per_second": {"r²SCAN+rVV10": 2.6, "rev-vdW-DF2": 4.0, "RPBE": 2.6}, "spread_in_decades": 1.4}, {"celsius": 200, "log10_per_second": {"r²SCAN+rVV10": 4.9, "rev-vdW-DF2": 6.0, "RPBE": 4.8}, "spread_in_decades": 1.1}, {"celsius": 300, "log10_per_second": {"r²SCAN+rVV10": 6.3, "rev-vdW-DF2": 7.2, "RPBE": 6.3}, "spread_in_decades": 0.9}, {"celsius": 400, "log10_per_second": {"r²SCAN+rVV10": 7.3, "rev-vdW-DF2": 8.1, "RPBE": 7.3}, "spread_in_decades": 0.8}]}, {"of": "Backwards from the path's end over the saddle. ", "rates": [{"celsius": 100, "log10_per_second": {"r²SCAN+rVV10": 2.7, "rev-vdW-DF2": 5.4, "RPBE": 8.8}, "spread_in_decades": 2.7}, {"celsius": 200, "log10_per_second": {"r²SCAN+rVV10": 5.0, "rev-vdW-DF2": 7.1, "RPBE": 9.8}, "spread_in_decades": 2.1}, {"celsius": 300, "log10_per_second": {"r²SCAN+rVV10": 6.4, "rev-vdW-DF2": 8.2, "RPBE": 10.4}, "spread_in_decades": 1.8}, {"celsius": 400, "log10_per_second": {"r²SCAN+rVV10": 7.5, "rev-vdW-DF2": 9.0, "RPBE": 10.9}, "spread_in_decades": 1.5}]}]}, "notes": ["A separate search over sites and conformers found no product of this equation alone that lies more than 0.05 eV below this path's.", "rev-vdW-DF2's values are less sure, since the program warned of the surface before the step, the saddle and the path's end (density in vacuum).", "RPBE's values are less sure, since the program warned of the surface before the step, the saddle and the path's end (density in vacuum)."], "states": {"about": "All of these are r²SCAN+rVV10's, unless a key names another method. An atom's number is its place in the cell, and a bonded neighbour is any atom within about 1.3 times the sum of the covalent radii, which at a saddle can be a mere contact. Energies count from the surface before the step, with any arriving gas far away. An imaginary wavenumber is from DFT's curvature along a direction that the optimiser's model gave, so its size is a lower limit. A d band's centre is taken from 10 eV below the Fermi level to 5 eV above. The dipole is the whole cell's, and is positive where its positive end is on top.", "in_order": [{"state": "the surface before the step", "is": "a minimum", "energy_eV": 0.0, "lengths_Å": {"Si105–Cl110": 2.19, "Cl110–Ti83": 3.85}, "bonded_neighbours_Å": {"Ti83": "N70 2.00, N104 2.11, N95 2.11, N92 2.11, N96 2.12", "Si105": "Cl111 2.07, Cl112 2.19, Cl110 2.19, Ti80 2.61", "Cl110": "Si105 2.19, Ti84 2.69"}, "bader_charges_e": {"Ti83": 1.86, "Si105": 1.63, "Cl110": -0.76}, "work_function_eV": 4.54, "d_band_centres_from_the_fermi_level_eV": {"Ti83": 0.58}, "dipole_e_Å": -1.3}, {"state": "the path's start", "is": "a minimum", "energy_eV": 0.0, "lengths_Å": {"Si105–Cl110": 2.19, "Cl110–Ti83": 3.85}}, {"state": "the saddle", "is": "a saddle", "energy_eV": 0.78, "lengths_Å": {"Si105–Cl110": 3.07, "Cl110–Ti83": 3.86}, "imaginary_wavenumber_per_cm": 76, "bonded_neighbours_Å": {"Ti83": "N70 2.00, N92 2.10, N96 2.11, N104 2.11, N95 2.12", "Si105": "Cl111 2.08, Cl112 2.14, Ti80 2.55", "Cl110": "Ti84 2.40"}, "bader_charges_e": {"Ti83": 1.86, "Si105": 1.4, "Cl110": -0.68}, "work_function_eV": 4.52, "dipole_e_Å": -1.29}, {"state": "the path's end", "is": "a minimum", "energy_eV": -0.02, "lengths_Å": {"Si105–Cl110": 4.25, "Cl110–Ti83": 3.91}, "bonded_neighbours_Å": {"Ti83": "N70 2.00, N92 2.10, N96 2.10, N95 2.12, N104 2.13", "Si105": "N102 1.82, Cl112 2.14, Cl111 2.14, Ti80 2.46", "Cl110": "Ti84 2.31"}, "bader_charges_e": {"Ti83": 1.86, "Si105": 1.71, "Cl110": -0.66}, "work_function_eV": 4.67, "dipole_e_Å": -1.39, "other_bonds_since_the_reactants": "Ti81–Cl111 and N102–Si105 formed"}]}, "structures": {"about": "Positions in Å of the reacting groups and the atoms that hold them, with the vacuum along +z. The slab is periodic in its plane, so two bonded atoms may be printed a cell apart. The minima and saddles are r²SCAN+rVV10's.", "the path's start": "N70 0.83 6.63 10.24; Ti80 0.00 10.80 12.32; Ti83 0.82 6.62 12.24; Ti84 2.49 9.10 12.31; N92 0.42 8.69 12.30; N95 1.24 4.56 12.38; N96 2.90 7.04 12.35; N102 -2.09 10.36 12.36; N104 -1.24 6.20 12.37; Si105 0.16 10.03 14.81; Cl110 2.09 9.02 14.98; Cl111 -0.01 10.89 16.68; Cl112 -1.26 8.37 14.98", "the saddle": "N70 0.83 6.63 10.25; Ti80 0.03 10.80 12.27; Ti83 0.83 6.63 12.25; Ti84 2.49 9.10 12.45; N92 0.42 8.69 12.30; N95 1.24 4.56 12.38; N96 2.90 7.04 12.34; N102 -2.10 10.36 12.39; N104 -1.24 6.20 12.37; Si105 -0.52 10.26 14.71; Cl110 2.30 9.07 14.84; Cl111 -1.63 11.40 16.03; Cl112 -1.42 8.34 14.99", "the path's end": "N70 0.82 6.63 10.25; Ti80 0.16 10.80 12.28; Ti83 0.84 6.63 12.24; Ti84 2.53 9.08 12.50; N92 0.42 8.69 12.33; N95 1.24 4.56 12.38; N96 2.90 7.04 12.32; N102 -2.09 10.35 12.50; N104 -1.24 6.20 12.40; Si105 -1.38 10.49 14.17; Cl110 2.56 9.03 14.80; Cl111 -2.66 11.99 14.99; Cl112 -1.97 8.60 14.99"}, "notes_on_the_results": {"doubts": ["The program warned of the electronic state or energy of the surface before the step (density in vacuum).", "The program warned of the electronic state or energy of the path's start (density in vacuum).", "The program warned of the electronic state or energy of the saddle (density in vacuum).", "The program warned of the electronic state or energy of the path's end (density in vacuum)."]}, "run_times": ["search for the lowest product with the learned potential PET-MAD and D3(BJ), 2 runs (112 atoms): 234 to 244 s each on 16 vCPUs (AMD EPYC, Intel Xeon).", "first guesses at the step's saddles with the learned potential PET-MAD and D3(BJ), 2 runs (112 atoms): 209 to 301 s each on 16 vCPUs (Intel Xeon).", "relaxations with a learned potential, and not DFT, 2 runs (112 atoms): 26 to 49 s each on one shared H100.", "checks of the proposed structures with the learned potential PET-MAD and D3(BJ), 3 runs (112 atoms): 21 to 109 s each on 8 vCPUs (AMD EPYC, Intel Xeon).", "r²SCAN+rVV10 relaxation in our DFT code, with the learned potential PET-MAD choosing the steps, 8 runs (104 to 112 atoms): 167 to 446 s each on 16 vCPUs (AMD EPYC, Intel Xeon).", "r²SCAN+rVV10 single point in our DFT code, with a search for lower electronic states, 11 runs (104 to 112 atoms): 632 to 1,678 s each on 16 vCPUs (AMD EPYC, Intel Xeon).", "r²SCAN+rVV10 relaxation of a molecule in our DFT code, with the learned potential PET-MAD choosing the steps (8 atoms): 21 s on 8 vCPUs (AMD EPYC).", "r²SCAN+rVV10 single point of a molecule in our DFT code, with a search for lower electronic states (8 atoms): 29 s on 8 vCPUs (AMD EPYC).", "search for the step's paths with the learned potential PET-MAD and D3(BJ) (112 atoms): 3,194 s on 16 vCPUs (AMD EPYC).", "searches for saddles and their ends with a learned potential, and not DFT, 3 runs (112 atoms): 15 to 153 s each on one shared H100.", "turning groups about their bonds, with no energies: 3 s on 4 vCPUs (AMD EPYC).", "r²SCAN+rVV10 search for saddles and their ends in our DFT code, with the learned potential PET-MAD choosing the steps (112 atoms): 5,160 s on 16 vCPUs (AMD EPYC).", "rev-vdW-DF2 single point in our DFT code, with a search for lower electronic states (112 atoms): 347 s on 16 vCPUs (AMD EPYC).", "RPBE single point in our DFT code, with a search for lower electronic states (112 atoms): 369 s on 16 vCPUs (AMD EPYC).", "rev-vdW-DF2 single points on 2 structures in our DFT code, with a search for lower electronic states (112 atoms): 896 s on 16 vCPUs (Intel Xeon).", "RPBE single points on 2 structures in our DFT code, with a search for lower electronic states (112 atoms): 1,721 s on 16 vCPUs (Intel Xeon).", "r²SCAN+rVV10 force constants by finite differences in our DFT code, 3 runs (112 atoms): 3,444 to 4,408 s each on 16 vCPUs (Intel Xeon)."]}